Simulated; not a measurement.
{"material": "amorphous Sb₂₀Si₁₆Se₆₄", "nominal_atomic_percent": {"Sb": 20.0, "Se": 64.0, "Si": 16.0}, "how_its_cells_were_made": "A learned potential (a NEP) cooled 6 melts of about 100 atoms (starting temperature 1200 K) at 0.7 K/ps, under 0.3 GPa, and another, PET-MAD, annealed them. VASP, in r²SCAN+rVV10 without spin, then relaxed each glass's atoms and volume at 0 K. The melts were cooled under a load, which was chosen to bring six trial glasses near their measured densities. So fast a quench leaves more disorder than a real glass has, and the composition may really crystallise or unmix.", "cell": "Number 4 of 6. One cell's values scatter about the glass's.", "atoms_in_the_cell": {"Sb": 20, "Se": 64, "Si": 16}, "structure": {"method": "A learned potential's quench, last relaxed in r²SCAN+rVV10 by our DFT code.", "cubic_cell_side_angstrom": 14.397, "positions_angstrom": {"Sb": [[4.7, 2.97, 12.39], [13.3, 12.64, 8.65], [13.81, 0.26, 0.45], [9.48, 7.1, 9.78], [1.5, 1.27, 8.72], [7.56, 6.3, 3.22], [1.65, 6.36, 9.77], [7.36, 11.53, 6.04], [11.45, 10.74, 5.68], [8.93, 12.99, 12.51], [2.11, 9.7, 7.94], [9.3, 1.95, 4.85], [5.62, 2.48, 4.95], [10.17, 5.9, 13.81], [3.08, 2.09, 1.23], [0.86, 5.25, 2.19], [6.47, 10.68, 2.32], [0.99, 7.93, 4.63], [12.19, 4.57, 6.67], [2.85, 13.83, 5.09]], "Se": [[6.8, 9.46, 13.42], [4.44, 4.77, 4.33], [13.94, 2.43, 6.46], [12.49, 11.38, 3.35], [11.89, 9.33, 0.52], [2.83, 4.61, 7.9], [11.16, 3.96, 4.22], [11.22, 8.22, 4.94], [4.11, 8.62, 9.34], [9.41, 5.44, 6.48], [2.07, 2.9, 12.64], [0.53, 7.56, 7.86], [7.35, 14.03, 5.17], [7.62, 5.83, 13.23], [6.68, 14.14, 11.39], [0.29, 13.95, 12.52], [4.98, 3.72, 0.48], [5.74, 2.53, 8.97], [1.2, 10.42, 10.28], [7.6, 3.32, 10.32], [13.56, 7.22, 12.31], [3.55, 7.94, 5.6], [6.0, 6.02, 7.65], [13.35, 0.96, 9.88], [13.48, 10.39, 7.24], [3.25, 1.56, 6.53], [4.38, 11.49, 11.98], [14.18, 4.48, 9.98], [3.7, 0.01, 14.15], [4.65, 5.38, 11.2], [1.88, 10.81, 4.29], [7.33, 8.11, 5.08], [5.25, 11.13, 4.62], [9.04, 9.03, 7.95], [7.54, 2.78, 3.15], [13.18, 2.58, 13.77], [3.17, 0.03, 10.48], [12.88, 11.0, 12.08], [10.77, 2.92, 8.11], [11.73, 13.83, 6.97], [12.8, 2.61, 3.09], [11.56, 13.23, 0.22], [1.23, 13.33, 7.6], [10.79, 4.67, 11.45], [11.9, 7.23, 8.99], [9.05, 7.82, 1.61], [5.54, 7.16, 1.78], [4.49, 0.85, 3.19], [3.06, 8.43, 12.99], [8.44, 0.32, 8.4], [10.08, 0.87, 11.9], [7.11, 13.15, 1.49], [0.52, 11.67, 0.89], [0.65, 14.18, 3.7], [0.58, 5.29, 4.74], [10.31, 0.31, 3.1], [4.0, 10.77, 1.33], [1.53, 7.75, 2.12], [5.68, 12.19, 8.21], [9.91, 8.62, 11.96], [9.94, 3.66, 0.77], [9.08, 11.16, 3.69], [12.83, 5.81, 1.37], [8.9, 11.55, 10.32]], "Si": [[4.57, 10.0, 13.71], [2.27, 0.61, 12.45], [8.51, 13.32, 3.28], [4.87, 4.64, 9.07], [8.35, 1.18, 10.49], [3.18, 9.73, 11.11], [0.29, 11.93, 3.25], [7.2, 7.57, 0.28], [7.35, 12.96, 9.42], [12.57, 5.9, 10.71], [4.14, 5.88, 6.29], [12.06, 8.95, 12.65], [9.34, 7.67, 6.12], [12.18, 3.64, 1.12], [12.47, 1.43, 7.85], [12.82, 11.33, 14.35]]}}, "density": {"method": "The volume that VASP's r²SCAN+rVV10 gave after the learned potential's quench.", "known_error": "It was about 4% under the measured density in 32 chalcogenide glasses and films.", "g_per_cm3": 4.42}, "thermal_conductivity": {"method": "Calculated by the harmonic theory of Allen and Feldman, in r²SCAN+rVV10 without spin, by our plane-wave PAW DFT code. That relaxed the cell's atoms again at its volume, to 0.003 eV/Å, and found its force constants by perturbation theory, at 300 eV and Γ. They were interpolated to 4×4×4 wavevectors, with the long-ranged forces of the Born charges. A mode's diffusivity sums its couplings to the others by the heat flux, and we gave that sum's delta function a Gaussian's standard deviation of 0.41 meV, which is four spacings of the lower half of the modes. The modes have Bose–Einstein statistics, and the structure is frozen at every temperature. Anharmonicity, the long free paths of sound waves, any electrons' heat and a film's interfaces are left out.", "known_error": "It usually reads low, and it failed its check on changes. For about 35 chalcogenide glasses and films at room temperature, it gave a median of about 0.75 of the measured value, and 0.6 to 1.15 for eight in ten. Most bulk selenides read about 0.7, as did Ge₂Sb₂Te₅, the best-measured film, while one laboratory's films and two Te-rich glasses mostly read high. It followed the changes among bulk Ge–Ga–Se glasses, but among like tellurides it did worse than assuming none. Other temperatures are unchecked, and many such glasses soften or crystallise below 600 K.", "at_300_k_w_per_m_k": 0.148, "along_x_y_and_z_at_300_k_w_per_m_k": [0.14, 0.145, 0.16], "by_temperature_w_per_m_k": {"100 K": 0.132, "150 K": 0.141, "200 K": 0.145, "250 K": 0.147, "300 K": 0.148, "400 K": 0.15, "500 K": 0.151, "600 K": 0.151}}, "dielectric_response": {"method": "Perturbation theory in r²SCAN+rVV10 by our DFT code, on one shifted k-point, with the ions' part from the harmonic modes at Γ. One soft mode can dominate that part in a cell.", "known_error": "These weren't checked against measurements, and defect levels in a quenched cell's gap can inflate them. In 99 chalcogenide cells the electronic constant was a median 6% above that of a method in VASP, and the static one 9%.", "electronic_dielectric_constant": 7.64, "static_dielectric_constant": 17.1, "mean_born_charges_e": {"Sb": 3.16, "Se": -1.59, "Si": 2.39}}, "run_times": ["r²SCAN+rVV10 relaxation, perturbation theory with a field and Allen–Feldman sums in our DFT code (100 atoms): 1,049 s on 16 vCPUs (AMD EPYC)."]}